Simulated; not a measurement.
{"formula": "CuCrO2", "space_group": "R-3m", "property": "the electronic and static permittivities, Born charges and optical vibrations at Γ", "method": {"name": "the dielectric response, starting from the crystal as relaxed in BLYP", "program": "our DFT code", "run_in": "BLYP", "as_run": ["Our DFT code calculated the response to a field and the vibrations at Γ by perturbation theory in BLYP, for the relaxed crystal, in its magnetic order and averaged over that order's domains."], "by_quantity": ["birefringence: BLYP, of the electrons alone, at long wavelengths; in size", "refractive index: BLYP, of the electrons alone, at long wavelengths"], "in_general": "Perturbation theory gives the electronic permittivity and, except in most magnets, the Born charges. Where it can't take the ground state's functional, another stands in. Harmonic vibrations give the ions' part. Against measurements, r²SCAN's electronic permittivity was typically 5% off (HSE06's 2%), at worst 31% high or 66% low, and the top frequency 3%. Across 120 crystals, r²SCAN's static permittivity was typically 4% off below 20, and 21% above. Our DFT code gives the electrons' response and force constants. A repeat uses VASP. Our own scripts take slopes where runs give only forces or Berry phases, impose symmetry and sum rules, find the modes, and apply Gonze and Lee's formulas."}, "notes": ["Our DFT code calculated the response to a field and the vibrations at Γ by perturbation theory in BLYP, for the relaxed crystal, in its magnetic order and averaged over that order's domains."], "values": {"electronic_permittivity": 8.07, "static_permittivity": 11.5, "refractive_index": 2.84, "birefringence": 0.23, "lowest_optical_vibration_at_Γ_in_cm⁻¹": 141, "highest_vibration_at_Γ_without_the_longitudinal_shift_in_cm⁻¹": 634, "highest_vibration_at_Γ_with_the_longitudinal_shift_in_cm⁻¹": 674}, "structure": {"cell": {"a": 3.029, "c": 17.377}, "sites": [["Cu", "3a", 0, 0, 0], ["Cr", "3b", 0, 0, 0.5], ["O", "6c", 0, 0, 0.1078]], "relaxed_in": "BLYP", "starting_structure": "a measured one from the Crystallography Open Database"}, "notes_on_the_results": {"notes": ["Electronic permittivity ε∞, with the ions held: 8.50 in the plane of a and b and 7.21 along c, with a mean of 8.07. Well below the gap and above the vibrations, the mean gives a refractive index of 2.840, and the birefringence is 0.230, with the lower index for a field along c.", "Born charges in e, as means over directions: Cu +0.83 (principal values +0.50, +0.50 and +1.48), Cr +3.13 (principal values +1.90, +3.75 and +3.75), O −1.98 (principal values −2.12, −2.12 and −1.69).", "Static permittivity, with the ions free and the cell held: 13.0 in the plane of a and b and 8.50 along c, with a mean of 11.5. Of the 3.43 that the ions add to the mean, 2.97 comes from the vibration at 449 cm⁻¹ (kinetic energy 69% O and 30% Cr) and 0.43 from that at 621 cm⁻¹ (78% O and 12% Cr). The polar vibrations' mean frequency, weighted by what each adds and taken over inverse squares, is 463 cm⁻¹. That leaves out those under 449 cm⁻¹, which together add only 0.03.", "Optical vibrations at Γ, without the longitudinal shift, in cm⁻¹: 141* (×2), 348*, 414 (×2), 449* (×2), 621*, 634. Those marked * are infrared-active. The lowest one's kinetic energy is 56% Cu and 35% Cr, and the highest one's 100% O. With the field that a long polar wave brings, the highest frequency in any direction is 674 cm⁻¹, and that vibration's kinetic energy is 78% O and 13% Cr."]}, "run_times": {"this_calculation": ["Our DFT code, BLYP DFPT Γ-point phonons, permittivity and Born charges with their ground state (16 atoms, 80 k-points, 672-point k-mesh for the field's response in a reduced basis, spin-polarised): 11 min on 32 vCPUs (Intel Xeon)."]}}